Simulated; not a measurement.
{"formula": "ZrTiN2", "space_group": "R-3m", "property": "Raman spectrum", "method": {"name": "harmonic modes at Γ, from force constants by perturbation theory in r²SCAN", "program": "The DFT code, with our own scripts for the modes and their symmetries", "known_error": "In our tests on 8 metals, half of 23 measured Raman lines were met within 2.1%, but three were 13 to 15% off."}, "notes": ["Only a few kinds of bond are examined in naming a mode's motion, so it may also stretch others.", "The lines' areas aren't calculated.", "The k-points can move a metal's low modes far: in our tests a denser mesh raised one by half in one metal, and made a large imaginary one real in another."], "caution": "Some of these results are doubtful; see the notes after them.", "values": {"lines_allowed_by_symmetry": 2, "strongest_line_cm-1": null, "strongest_line_percent_of_area": null, "strongest_line_efficiency_1e-9_per_cm_per_sr": null, "total_efficiency_1e-9_per_cm_per_sr": null, "lines": [{"frequency_cm-1": 509, "symmetry": "Eg", "kinetic_energy_and_motion": "N 100%; stretches Zr–N and Ti–N"}, {"frequency_cm-1": 539, "symmetry": "A1g", "kinetic_energy_and_motion": "N 100%; stretches Zr–N and Ti–N"}], "optical_modes_by_where_symmetry_allows_them": {"Raman": "A1g + Eg", "infrared": "2A2u + 2Eu"}}, "structure": {"cell": {"a": 3.129, "c": 15.261}, "sites": [["Zr", "3a", 0, 0, 0], ["Ti", "3b", 0, 0, 0.5], ["N", "6c", 0, 0, 0.2445]], "relaxed_in": "r²SCAN", "starting_structure": "a calculated one from the Materials Project"}, "ground_state": {"method": "r²SCAN", "program": "dft", "energy_above_hull_meV_per_atom": 60, "magnetic_order": "none"}, "notes_on_the_results": {"notes": ["In r²SCAN the crystal has no gap, so any laser would be in resonance.", "A separate calculation of its harmonic spectrum, by frozen waves, found no imaginary mode at its own wavevectors.", "The remaining notes are on the crystal's structure and ground state.", "Learned potentials relaxed some other structures of this formula and put them higher, and DFT didn't calculate them, so one may still be lower."]}, "run_times": {"this_property": ["r²SCAN DFPT Γ-point phonons with their ground state (4 atoms, 5,324 k-points): 3.2 min on 16 vCPUs (AMD EPYC)."]}}